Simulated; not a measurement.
{"film": "amorphous In–Ga–Zn oxide (In:Ga:Zn = 2:1:2)", "defect": "one added H", "method": "Plane-wave PAW DFT in VASP 6.6.1, with the potentials In_d, Ga_d_GW, Zn, O and H, at 450 eV, in a periodic amorphous cell of about 72 metal atoms, made self-consistent at the one k-point (¼, ¼, ¼). Each run begins with a rough one in PBEsol, which in a charged cell gives a BRMIX warning, as it starts from neutral atoms. Every run is a single point at a structure that r²SCAN relaxed in our DFT code, in a cell that a learned potential had quenched. A defect's structure is a minimum from a search about one site. It needn't be the lowest there, nor its charge the stable one. The cell has one defect for about 100 O, and a uniform background cancels any charge. Its O are matched to the perfect film's by the least movement, which also names any vacant site, and a distance from the defect is from the nearest of that site and its H. r²SCAN and LAK are meta-GGAs, and HSE06 is a screened hybrid. A quadrupole coupling, as NMR sees it, is C_Q = eQV_zz/h, where V_zz is the largest principal value in size of the electric field gradient at the nucleus, with the atoms at rest and no spin. η is that tensor's asymmetry, from 0 to 1, and near 1 the sign of C_Q means little. Q is 2.85783 for ²H, −25.58 for ¹⁷O, 772 for ¹¹⁵In, 107 for ⁷¹Ga and 122 for ⁶⁷Zn, in mb (Pyykkö, Mol. Phys. 116, 1328, 2018), the last good to 8%. The cores are frozen, so their polarisation is left out. The atoms described are any H, any hydroxyl's O, the nearest metal to any H on metal and, where electrons are trapped, the nearby metal or pair of metals whose spheres gain most s electrons in r²SCAN. Beside an H, those must also match the metals that hold the electrons in our DFT code. If that leaves no O or no metal, the most changed one is added, which is that within 4 Å whose 1s level the defect moves most, up or down. In, Ga and Zn count as bonded to O within 2.65, 2.35 and 2.5 Å, and to H within 2.45, 2.2 and 2.25, and H to O within 1.3.", "film's_making": "The film is modelled by 7 cubic, periodic and stoichiometric cells of 161 atoms, with no surface and no hydrogen of their own. A learned potential cooled each from a melt, at 10 K/ps from 1,900 to 700 K, at no pressure. 1 more of this film's cells was dropped for beginning to crystallise. r²SCAN relaxed the cells to zero pressure, though a cube keeps a shear stress of about 1 GPa, and aged them: it put a vacancy (neutral, and +2) or a proton at each O, or a hydride beside each metal atom, relaxed, undid that and relaxed again, and kept any form that was over 0.04 eV lower with no O–O or metal–metal bond. A wider search can still find lower ones. A sputtered or ALD film isn't made so, and its structure may differ.", "known_errors": "Against PySCF's r²SCAN with all electrons in 11 small molecules, the gradients at In, Ga and Zn were on average 10 to 12% too small with the usual potentials, and 2 to 4% with semicore ones, which free the next s and p shells. With either they were about 4% too small at O, and 3% too large at H. In four cells of amorphous InGaZnO₄, semicore potentials raised In's by 10%, Ga's by 9% and Zn's by 4%. No value here is corrected for that. In five defects' cells with the usual potentials, a cutoff of 600 eV or four k-points moved an element's in r²SCAN by under 1% on average. No larger cell was tried, and no second code has repeated a film.", "lab_check": "Against seven measured couplings of Zn, Ga and O in crystalline oxides and hydroxides, r²SCAN's median miss was 20%, which misses our bar of 15%, LAK's 20% and HSE06's 18%. r²SCAN's were 20 to 26% too small at three Ga, 43% at the one Zn, and up to 17% too large at three O. With semicore potentials, which we tried afterwards, its median miss was 18%. We found none at In or H, or in a film.", "series": "Quadrupole couplings: added H atoms in amorphous In–Ga–Zn oxide (In:Ga:Zn = 2:1:2)", "cell": {"name": "cell 5, site 157", "atoms_with_no_defect": "In28 Ga14 Zn28 O91", "side_Å": 12.76, "film's_density_g/cm³": 6.03}, "charge": "−1", "hydrogen_is": "H on metal", "atoms_within_4_Å_of_the_defect_or_described_below,_by_their_numbers_in_this_cell,_xyz_in_Å": "H 161: 0.00 0.00 0.00; In 10: -1.20 1.27 -0.52; In 1: 1.69 -0.42 -1.38; O 102: -0.06 0.03 2.49; O 87: 0.55 1.41 -2.01; O 97: 0.32 -2.04 -1.61; O 137: -2.01 -1.69 0.42; O 106: 2.35 -1.10 0.63; Ga 32: -0.57 -2.64 -0.11; O 139: 0.14 2.59 0.77; Zn 47: 1.15 -1.50 2.06; Ga 34: 0.88 1.64 2.18; Zn 42: -1.96 -0.60 2.01; O 132: -2.65 1.04 1.20; O 130: -2.62 0.32 -1.71; O 120: 3.10 1.11 -0.74; O 157: 0.19 -3.10 1.46; In 3: 1.84 2.80 -0.75; Ga 40: -3.21 -1.21 -0.88; Ga 36: 3.52 0.28 0.96; O 93: 2.68 1.73 1.86", "about_this_form": ["This form came from a search for H on metal, which usually isn't the lowest at this charge: in r²SCAN a hydroxyl beside a metal–metal bond is often lower."], "nuclei": [{"nucleus": "²H of atom 161", "is": "an H on metal", "neighbours_(and_how_many_O_each_metal_has)": "In at 1.83 Å (5 O), In at 2.22 Å (5 O); nearest O at 2.49 and 2.52 Å", "C_Q_MHz": {"r²SCAN": 0.042, "LAK": 0.044, "HSE06": 0.044}, "η": {"r²SCAN": 0.29, "LAK": 0.29, "HSE06": 0.29}}, {"nucleus": "¹⁷O of atom 137", "is": "the most changed O within 4 Å", "neighbours_(and_how_many_O_each_metal_has)": "Ga at 1.81 Å (4 O), Ga at 1.83 Å (4 O), Zn at 1.93 Å (4 O)", "from_the_defect_Å": 2.66, "in_the_perfect_film": "Ga at 1.83 Å (4 O), Ga at 1.86 Å (4 O), Zn at 1.95 Å (4 O)", "moved_from_there_Å": 0.59, "in_the_perfect_film_in_r²SCAN": {"C_Q_MHz": 3.26, "η": 0.3}, "C_Q_MHz": {"r²SCAN": 5.14, "LAK": 4.81, "HSE06": 5.29}, "η": {"r²SCAN": 0.08, "LAK": 0.08, "HSE06": 0.09}}, {"nucleus": "¹¹⁵In of atom 10", "is": "the nearest metal to an H on metal", "neighbours": "O at 2.08, 2.26, 2.27, 2.28 and 2.31 Å; H at 1.83 Å; nearest metal Ga at 3.22 Å", "from_the_defect_Å": 1.83, "in_the_perfect_film": "O at 2.06, 2.17, 2.20, 2.23 and 2.23 Å; nearest metal Ga at 3.12 Å", "moved_from_there_Å": 0.17, "in_the_perfect_film_in_r²SCAN": {"C_Q_MHz": 273, "η": 0.8}, "C_Q_MHz": {"r²SCAN": -205, "LAK": -204, "HSE06": -214}, "η": {"r²SCAN": 0.79, "LAK": 0.79, "HSE06": 0.78}}], "other_atoms_within_4_Å": {"columns": "the atom (and its neighbours), its distance from the defect in Å, C_Q in MHz in the perfect film in r²SCAN, the same here in r²SCAN, LAK and HSE06, and η here in r²SCAN", "rows": ["In 1 (5 O and 1 H, was 5 O) 2.22 172 -121 -121 -127 0.87", "O 102 (GaZn3) 2.49 3.04 3.35 3.19 3.44 0.90", "O 87 (In3Zn) 2.52 2.59 1.70 -1.62 1.74 0.90", "O 97 (In2Ga) 2.62 4.85 4.90 4.57 5.15 0.29", "O 106 (InGaZn) 2.67 4.42 4.15 3.90 4.30 0.17", "Ga 32 (4 O) 2.70 -18.4 21.1 21.2 22.0 0.54", "O 139 (In3Ga) 2.70 -2.18 -2.76 -2.55 -2.89 0.76", "Zn 47 (4 O) 2.80 -18.3 -17.6 -17.7 -18.3 0.79", "Ga 34 (4 O) 2.86 19.1 15.8 15.7 16.2 0.58", "Zn 42 (4 O) 2.87 -20.2 15.5 15.7 15.7 0.71", "O 132 (In2Zn2) 3.09 -2.33 -1.71 -1.60 -1.90 0.49", "O 130 (InGaZn) 3.14 3.95 4.16 3.84 4.38 0.51", "O 120 (In2Ga, was In2GaZn) 3.37 2.45 2.58 2.38 2.70 0.46", "O 157 (InGaZn) 3.43 -3.43 3.65 3.34 3.81 0.84", "In 3 (6 O, was 7 O) 3.44 -96 -96 -94 -101 0.99", "Ga 40 (4 O) 3.54 13.5 -8.2 -8.2 -8.5 0.60", "Ga 36 (5 O) 3.66 -9.7 9.9 10.1 10.3 0.70", "O 93 (InGa2, was In2Ga2) 3.69 4.33 5.35 5.06 5.52 0.50"]}, "run_times": ["r²SCAN ground state, with core levels and field gradients, in VASP, 2 runs (161 to 162 atoms): 564 to 661 s each on 16 vCPUs (AMD EPYC).", "LAK ground state, with core levels and field gradients, in VASP (162 atoms): 815 s on 16 vCPUs (AMD EPYC).", "HSE06 ground state, with core levels and field gradients, in VASP (162 atoms): 2,556 s on 16 vCPUs (Intel Xeon)."]}